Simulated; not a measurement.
{"formula": "Hg3SeS2", "space_group": "Cc", "property": "surface energy and work function", "of": {"face": "(0 0 1)", "terminations": ["half a plane of Hg, with SeS2 at 2.59 Å beneath it as cut", "half a plane of Hg, with SeS2 at 0.86 Å beneath it as cut"]}, "method": {"name": "r²SCAN+rVV10 on a slab", "program": "dft", "known_error": "In our r²SCAN tests, work functions were 0.2 eV too low on average and up to 0.7 (37 faces of 16 crystals), and five elements' mean surface energies within 21% of measurement; compounds' are untested."}, "notes": ["The surface stress is rough: in our test on one face of a metal, it went from 0.8 to 1.9 N/m with the mesh and the thickness.", "The cut leaves half of one plane on each side, and a face that ends in a whole plane can have very different values.", "The cut breaks 8.6 Hg–S (2.54 to 2.56 Å) and 4.3 Hg–Se (2.65 to 2.66 Å) bonds per nm², for the two new faces together.", "The slab's two sides differ, so its energy and stress are their means, and any pair of numbers is in the order of the terminations.", "The slab is bare and stoichiometric. A learned potential (PET-OMat) chose its cut and starting positions, from which r²SCAN+rVV10 relaxed it, with its middle held. A reconstruction may have been missed, and no other thickness was tried.", "The values leave out spin–orbit coupling."], "caution": "Some of these results are doubtful; see the notes after them.", "structure": {"cell": {"a": 7.319, "b": 12.686, "c": 7.314, "beta": 109.46}, "sites": [["Hg", "4a", 0, 0.0821, 0], ["Hg", "4a", 0.0131, 0.2441, 0.5035], ["Hg", "4a", 0.0138, 0.4093, 0.0145], ["Se", "4a", 0.3844, 0.0843, 0.1299], ["S", "4a", 0.3835, 0.2535, 0.632], ["S", "4a", 0.3836, 0.4171, 0.1302]], "relaxed_in": "r²SCAN+rVV10", "starting_structure": "a calculated one from the Alexandria database", "slab": {"atoms": 48, "thickness_A": 13.8, "surface_cell": {"a": 7.32, "b": 12.69, "gamma": 90.0}}}, "values": {"mean_surface_energy_J_per_m2": 0.66, "work_function_eV": [5.34, 5.67], "mean_tensile_surface_stress_averaged_over_directions_N_per_m": 0.7, "outer_atoms_move_out_from_slab_middle_A": [{"Hg": {"least": -0.81, "greatest": -0.01}}, {"Hg": {"least": -0.87, "greatest": -0.72}}]}, "ground_state": {"method": "r²SCAN+rVV10", "program": "dft", "energy_above_hull_meV_per_atom": 38, "magnetic_order": "none"}, "notes_on_the_results": {"notes": ["Relaxing forms new Se–S bonds of 2.23 Å.", "It moves Hg atoms by up to 2.0 Å, so the values are of a face that has rearranged, and may no longer end as it was cut.", "Another cut of this face gives 0.6 J/m², as the mean of its two sides.", "The remaining notes are on the crystal's structure and ground state.", "The ground state's bands, in r²SCAN+rVV10, touch or overlap only slightly, and that functional can close a real gap."]}, "run_times": {"this_property": ["The learned potential PET-OMat, first guess at the structure, which DFT may not use (12 atoms): 17 s on 4 vCPUs (Intel Xeon).", "The learned potential PET-OMat, screening and relaxations of candidate slabs, 3 runs (at most 112 atoms): from 76 s (1 face) to 4.1 min (15 faces) on 16 vCPUs (AMD EPYC), summing to 7.9 min.", "r²SCAN+rVV10 relaxation in a fixed cell (24 atoms, 25 k-points, cell with vacuum, 7 steps): 6 s on one H100 GPU.", "r²SCAN+rVV10 single point, 2 runs: 5 s (24 atoms, 64 k-points, cell with vacuum) and 6 s (12 atoms, 704 k-points) on one H100 GPU.", "r²SCAN+rVV10 relaxation in a fixed cell, 4 runs (cell with vacuum): from 57 s (24 atoms, 25 k-points, 6 steps) to 3.5 min (48 atoms, 15 k-points, 15 steps) on 16 vCPUs (AMD EPYC), summing to 8.6 min.", "r²SCAN+rVV10 single point, 7 runs: from 50 s (24 atoms, 64 k-points, cell with vacuum) to 2.8 min (48 atoms, 40 k-points, cell with vacuum) on 16 vCPUs, summing to 12 min.", "r²SCAN+rVV10 single point with band energies, 2 runs (24 atoms, 64 k-points, bands at 20 k-points, cell with vacuum): 64 s to 2.4 min each on 16 vCPUs.", "Together these used 8.6 vCPU-hours and 17 s of an H100.", "These runs were for 5 cuts of its faces together."]}}